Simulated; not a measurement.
{"formula": "RaSr2OsO6(O2)", "space_group": "P2/m", "property": "spin–orbit splittings at the band edges", "method": {"name": "r²SCAN with spin–orbit coupling", "program": "dft", "known_error": "In our tests on 11 semiconductors with no atom heavier than tellurium, r²SCAN's split-off energies were typically 5% under the measured ones (in Carrier and Wei, arXiv:cond-mat/0403409), while its gaps are usually too narrow, and its spin splittings have had only one test against measurement (Sakano et al., arXiv:1205.3005)."}, "notes": ["The bands, and so the gap, were made self-consistent with spin–orbit coupling, with no atom moved.", "The crystal has an inversion, which with time reversal keeps every level twofold, so no band's spins are split.", "Coordinates of k are in the reciprocal axes of the conventional cell.", "The remaining notes are on the crystal's structure and ground state.", "Nearly all the compounds of Ra from which the hull is built are copies of like elements' compounds, so a missing competing phase is likelier than usual."], "caution": "The crystal's structure or ground state is in some doubt; see the notes after the results.", "values": {"r²SCAN_gap_without_the_coupling_eV": 0.44, "r²SCAN_gap_with_the_coupling_eV": 0.4, "valence_top_at": "zone-boundary point k = (0.5, 0.5, −0.5)", "conduction_bottom_at": "Γ", "valence_spin_splitting_meV": 0, "valence_spin_splitting_coefficient_α_eV_Å": 0, "conduction_spin_splitting_meV": 0, "conduction_spin_splitting_coefficient_α_eV_Å": 0}, "structure": {"cell": {"a": 4.46, "b": 5.478, "c": 7.281, "beta": 107.49}, "sites": [["Ra", "1a", 0, 0, 0], ["Sr", "2n", 0.3271, 0.5, 0.7067], ["Os", "1g", 0.5, 0, 0.5], ["O", "2m", 0.3874, 0, 0.7283], ["O", "2n", 0.1677, 0.5, 0.0065], ["O", "4o", 0.2111, 0.2413, 0.394]], "relaxed_in": "r²SCAN", "starting_structure": "a guess, made by putting other elements into another crystal's structure, with its cell estimated from like compounds, by learned potentials and a fit to DFT's volumes"}, "ground_state": {"method": "r²SCAN", "program": "dft", "energy_above_hull_meV_per_atom": 3, "magnetic_order": "none"}, "notes_on_the_results": {"notes": ["Without the coupling, neither edge is a threefold level that lies clear of the other bands, so no split-off energy is given.", "The remaining notes are on the crystal's structure and ground state.", "In r²SCAN, a gap as narrow as this crystal's is often half the real one, or less."]}, "run_times": {"this_property": ["r²SCAN+SOC single point with band energies (12 atoms, 90 k-points, with a search for the band edges over many further k-points): 4.2 min on 16 vCPUs (Intel Xeon)."]}}